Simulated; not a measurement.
{"material": "Co(0001) on Mo-ended Mo₂B(001) (CuAl₂ structure)", "family": "metal films on ceramics with which they would react", "design": {"metal": "Co(0001)", "substrate": "Mo2B(001):Mo"}, "method": "The DFT code. r²SCAN+rVV10 with PAW at 450 eV, with spin where the film is Fe, Co, Ni or Cr. A film of four planes (six for Ga, Sb and Bi) is strained to share a cell with the ceramic's slab, usually of up to 140 atoms. PET-MAD picks the best of 16 placings, and DFT relaxes the ceramic's upper half and the film's two nearest planes, with the rest of the film rigid. Barriers use the bulk's HSE06 band edges. Each material's crystal, surface energy and band edges were calculated once beforehand, and aren't among a design's timed runs.", "check_against_measurements": {"summary": "This method failed its check. On 45 pairs that would react, changes in the work of adhesion were 1.3 J/m² from those of liquid drops, mostly read at second hand, where 0.45 was allowed and predicting none gives 0.94. Under half of the large changes had the right sign. The drops' works were divided by 0.78, for temperature. A real drop lies on the products of its reaction, while this film lies on the unreacted crystal. The angle was not scored, and the height and any barrier are unchecked.", "properties": {}}, "no_result": "A structure did not settle.", "run_times": ["search of a film's placings with PET-MAD (188 atoms): 127 s on 16 vCPUs (AMD EPYC).", "r²SCAN+rVV10 relaxation of a slab, 7 runs (188 atoms): 4,818 to 5,382 s each on 60 vCPUs (Intel Xeon).", "r²SCAN+rVV10 relaxation of a slab, 2 runs (92 to 96 atoms): 203 to 657 s each on 16 vCPUs (Intel Xeon)."]}